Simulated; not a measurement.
{"subject": "Diffusion of Zn along the Σ11 (332)[1-10] symmetric tilt boundary of Cu (fcc)", "series": ["Solutes and the host's own atoms diffusing along the Σ11 (332)[1-10] symmetric tilt boundary of Cu (fcc), in which the moving element changes", "Diffusion of Zn along grain boundaries of Cu (fcc), in which the boundary changes", "Diffusion of Zn along the Σ11 (332)[1-10] symmetric tilt boundary of metals, in which the host changes"], "method": "Plane-wave PAW r²SCAN, at a cutoff of 450 eV, with no spin–orbit coupling, zero-point energy, tunnelling or entropy. The periodic cell has 248 sites and one defect, 10.1 Å from its images. Its size is fixed, as are the atoms at its second boundary, 12.1 Å away. The perfect crystal's cell has 108 sites, and meshes that are about as dense. A learned potential proposed the defect's forms and the hops between them, some of several atoms at once, within about 4.5 Å of the boundary. An optimiser of ours then relaxed on r²SCAN's forces the forms that might be lowest, and the forms and saddles of the lowest routes, aiming at 0.03 eV/Å, on 4 k-points and with a Gaussian smearing of 0.25 eV. Those runs had no spin. It passed by those of the host's hops that the potential, corrected by the case's DFT results, put about 0.3 eV or more under their route's top. Hops in which atoms pass from site to site in a ring round the cell were left out. Each relaxed hop was traced from end to end, in steps that move no atom by more than about 1 Å, so a short one may have no points but its ends and its top. No frequencies were calculated. Each energy is a single point on 21 k-points, with a search for lower electronic states, extrapolated from a smearing of 0.15 eV. There the program solves a few k-points and interpolates to the rest, and the search's trials take a coarser mesh. The other methods are such single points on r²SCAN's deciding structures, on 21 k-points, scaled to their own volume of Cu: PBEsol (360 eV, lengths × 0.9964) and RPBE (360 eV, lengths × 1.0269). Lengths, charges and moments are r²SCAN's. A route is a chain of hops that carries Zn on without end, at least partly along the named direction, and its migration barrier is its highest point over that defect's lowest form. A guest and its vacancy or extra atom travel together, within about half the cell's width, so routes on which they part are left out. Each activation energy counts from the lowest state in its own cell, so where the boundary binds the mover it can have a higher one than the crystal and still carry more. An activation energy adds the cost of forming that defect from the lowest state of Zn in the same cell, with the host's atoms taken from or given to the perfect crystal.", "known_errors": "In random cases without a gap, a second search, twice as hard and on another potential, changed the easiest direction's value by 0.03 eV on average (2% of the mean value), and by over 0.1 eV in 4 of 32, and the other direction's by 0.02 eV on average (1% of the mean value), and by over 0.1 eV in 3 of 32. In tests, mostly of metals' grain boundaries, a new search in a cell of about twice the area changed the easiest direction's value by 0.15 eV on average (8% of the mean value), and by over 0.1 eV in 7 of 12, and the other direction's by 0.13 eV on average (6% of the mean value), and by over 0.1 eV in 3 of 11. One ordered boundary or interface at 0 K isn't a real one, which is more disordered and has many routes.", "lab_check": "This sort missed its lab check, of activation energies in metals. Differences between guests in one metal were off by 0.41 eV, or 148% of their measured size. Differences between metals' self-diffusion were off by 0.50 eV, or 54% of their measured size. Most guests' measurements are of the triple product, which includes segregation, and were compared with the route's top over the guest in the perfect crystal. The median of three of our higher-energy boundaries stood for a polycrystal. Each was taken in its easiest direction, though a real polycrystal needs the harder ones too.", "clean_boundary": {"method": "r²SCAN", "crystal": "fcc", "sigma": 11, "disorientation_deg": 50.48, "energy_J_m2": 0.771, "excess_volume_A": 0.24, "work_of_separation_J_m2": 2.65, "roomiest_hole_radius_A": 2.02, "roomiest_hole_radius_in_the_bulk_A": 1.79, "repeat_in_coincidence_cells": 1, "found_by": "A search of 1,352 trials on interatomic potentials, ranked by the learned PET-MAD, varied the grains' slide, the boundary's number of atoms and its repeat, at the crystal's composition. r²SCAN relaxed the lowest candidates, and this is the lowest of those that ended soundly, or the simplest that ties with it."}, "doubts": ["Some of these results are doubtful; see the notes after them."], "in_the_perfect_crystal": [{"defect": "Zn on a site", "searched": {"PET-MAD": {"starts": 5, "forms": 1}, "r²SCAN": {"forms": 1}}, "forms": [{"form": "A", "Zn": {"neighbours_A": {"Cu": [2.54, 2.54, 2.54, 2.54, 2.54, 2.54, 2.54, 2.54, 2.54, 2.55, 2.55, 2.55]}, "next_atom_beyond_those_A": 3.58, "Voronoi_volume_A3": 11.6, "from_the_nearest_Cu_site_A": 0.0, "Bader_charge_e": 0.24}, "over_the_lowest_form_eV": {"r²SCAN": 0.0}}], "lowest_form_over_the_lowest_state_of_Zn_here_eV": {"r²SCAN": 0.0, "PBEsol": 0.0, "RPBE": 0.0}}, {"defect": "Zn in place of Cu, with one Cu vacancy", "searched": {"PET-MAD": {"starts": 20, "forms": 8, "paths": 21}, "r²SCAN": {"forms": 8, "paths": 2, "further_tops_looked_at": 9}}, "forms": [{"form": "A", "Zn": {"neighbours_A": {"Cu": [2.5, 2.51, 2.51, 2.51, 2.53, 2.53, 2.56, 2.56, 2.57, 2.57, 2.6]}, "next_atom_beyond_those_A": 3.5, "Voronoi_volume_A3": 12.6, "from_the_nearest_Cu_site_A": 0.07, "Bader_charge_e": 0.24}, "emptiest_Cu_site_before_it_was_emptied": {"neighbours_A": {"Cu": [2.53, 2.53, 2.53, 2.53, 2.53, 2.53, 2.53, 2.53, 2.53, 2.53, 2.53, 2.53]}, "next_atom_beyond_those_A": 3.58, "Voronoi_volume_A3": 11.4}, "nearest_atom_to_that_site_now_A": 2.46, "Zn_to_that_A": 2.46, "over_the_lowest_form_eV": {"r²SCAN": 0.0}}, {"form": "B", "Zn": {"neighbours_A": {"Cu": [2.54, 2.54, 2.54, 2.54, 2.54, 2.54, 2.55, 2.55, 2.55, 2.55, 2.55, 2.55]}, "next_atom_beyond_those_A": 3.58, "Voronoi_volume_A3": 11.7, "from_the_nearest_Cu_site_A": 0.0, "Bader_charge_e": 0.25}, "emptiest_Cu_site_before_it_was_emptied": {"neighbours_A": {"Cu": [2.53, 2.53, 2.53, 2.53, 2.53, 2.53, 2.53, 2.53, 2.53, 2.53, 2.53, 2.53]}, "next_atom_beyond_those_A": 3.58, "Voronoi_volume_A3": 11.4}, "nearest_atom_to_that_site_now_A": 2.49, "Zn_to_that_A": 7.58, "over_the_lowest_form_eV": {"r²SCAN": 0.06}}, {"form": "C", "Zn": {"neighbours_A": {"Cu": [2.53, 2.54, 2.54, 2.54, 2.54, 2.54, 2.55, 2.55, 2.55, 2.55, 2.55, 2.55]}, "next_atom_beyond_those_A": 3.57, "Voronoi_volume_A3": 11.7, "from_the_nearest_Cu_site_A": 0.01, "Bader_charge_e": 0.24}, "emptiest_Cu_site_before_it_was_emptied": {"neighbours_A": {"Cu": [2.53, 2.53, 2.53, 2.53, 2.53, 2.53, 2.53, 2.53, 2.53, 2.53, 2.53, 2.53]}, "next_atom_beyond_those_A": 3.58, "Voronoi_volume_A3": 11.4}, "nearest_atom_to_that_site_now_A": 2.49, "Zn_to_that_A": 4.37, "over_the_lowest_form_eV": {"r²SCAN": 0.07}}], "lowest_form_over_the_lowest_state_of_Zn_here_eV": {"r²SCAN": 1.09, "PBEsol": 1.18, "RPBE": 0.94}, "main_hops": [{"hop": 1, "between_forms": ["A", "A"], "atoms_that_move_A": [["Zn", 2.39]], "Zn_at_the_top": {"neighbours_A": {"Cu": [2.34, 2.35, 2.35, 2.35, 2.73, 2.73, 2.74, 2.74]}, "next_atom_beyond_those_A": 3.32, "Voronoi_volume_A3": 14.5, "Bader_charge_e": 0.32}, "top_over_its_two_ends_eV": {"r²SCAN": [0.59, 0.59]}, "top_over_the_lowest_form_eV": {"r²SCAN": 0.59}}, {"hop": 2, "between_forms": ["A", "C"], "atoms_that_move_A": [["Cu", 2.46]], "Cu_at_the_top": {"neighbours_A": {"Cu": [2.33, 2.34, 2.34, 2.34, 2.72, 2.72, 2.72, 2.72]}, "next_atom_beyond_those_A": 3.27, "Voronoi_volume_A3": 14.4, "Bader_charge_e": 0.08}, "top_over_its_two_ends_eV": {"r²SCAN": [0.81, 0.74]}, "top_over_the_lowest_form_eV": {"r²SCAN": 0.81}}], "lowest_route_in_any_direction": {"hops_in_a_repeat": 7, "repeat_A": 2.53, "highest_hop": 2, "migration_barrier_eV": {"r²SCAN": 0.81, "PBEsol": 0.82, "RPBE": 0.7}}}, {"defect": "Zn as an interstitial, or on a site beside an interstitial Cu atom", "not_calculated": "The learned potential put this defect's forms, and any routes that it found, over 1 eV above another's."}], "at_the_boundary": [{"defect": "Zn on a site", "searched": {"PET-MAD": {"starts": 27, "forms": 11}, "r²SCAN": {"forms": 5}}, "forms": [{"form": "A", "Zn": {"height_A": 1.45, "neighbours_A": {"Cu": [2.52, 2.52, 2.54, 2.54, 2.59, 2.59, 2.61, 2.61, 2.72, 2.72, 2.88, 2.91, 3.12]}, "next_atom_beyond_those_A": 3.57, "Voronoi_volume_A3": 13.2, "from_the_nearest_Cu_site_A": 0.05, "Bader_charge_e": 0.27}, "over_the_lowest_form_eV": {"r²SCAN": 0.0}}, {"form": "B", "Zn": {"height_A": 1.02, "neighbours_A": {"Cu": [2.36, 2.5, 2.5, 2.52, 2.53, 2.55, 2.55, 2.6, 2.67, 2.67, 2.91]}, "next_atom_beyond_those_A": 3.43, "Voronoi_volume_A3": 12.8, "from_the_nearest_Cu_site_A": 0.05, "Bader_charge_e": 0.26}, "over_the_lowest_form_eV": {"r²SCAN": 0.06}}, {"form": "C", "Zn": {"height_A": 0.62, "neighbours_A": {"Cu": [2.5, 2.51, 2.54, 2.54, 2.54, 2.54, 2.58, 2.6, 2.6, 2.63, 2.65, 2.65]}, "next_atom_beyond_those_A": 3.6, "Voronoi_volume_A3": 12.1, "from_the_nearest_Cu_site_A": 0.03, "Bader_charge_e": 0.24}, "over_the_lowest_form_eV": {"r²SCAN": 0.09}}], "lowest_form_over_the_lowest_state_of_Zn_here_eV": {"r²SCAN": 0.0, "PBEsol": 0.0, "RPBE": 0.0}}, {"defect": "Zn in place of Cu, with one Cu vacancy", "searched": {"PET-MAD": {"starts": 270, "forms": 224, "paths": 289}, "r²SCAN": {"forms": 10, "paths": 11, "further_tops_looked_at": 13}}, "forms": [{"form": "A", "Zn": {"height_A": 0.21, "neighbours_A": {"Cu": [2.59, 2.61, 2.61, 2.67, 2.67, 2.71, 2.71, 2.76, 2.76, 2.96, 2.96, 3.17, 3.25, 3.25]}, "next_atom_beyond_those_A": 3.55, "Voronoi_volume_A3": 15.2, "from_the_nearest_Cu_site_A": 0.93, "Bader_charge_e": 0.34}, "emptiest_Cu_site_before_it_was_emptied": {"height_A": 0.59, "neighbours_A": {"Cu": [2.35, 2.4, 2.42, 2.42, 2.46, 2.46, 2.51, 2.51, 2.53, 2.53]}, "next_atom_beyond_those_A": 3.18, "Voronoi_volume_A3": 11.5}, "nearest_atom_to_that_site_now_A": 1.54, "Zn_to_that_A": 1.54, "over_the_lowest_form_eV": {"r²SCAN": 0.0}}, {"form": "B", "Zn": {"height_A": 1.01, "neighbours_A": {"Cu": [2.34, 2.46, 2.48, 2.51, 2.54, 2.59, 2.59, 2.65, 2.67, 2.68, 2.95]}, "next_atom_beyond_those_A": 3.45, "Voronoi_volume_A3": 12.7, "from_the_nearest_Cu_site_A": 0.08, "Bader_charge_e": 0.23}, "emptiest_Cu_site_before_it_was_emptied": {"height_A": 0.59, "neighbours_A": {"Cu": [2.35, 2.4, 2.42, 2.42, 2.46, 2.46, 2.51, 2.51, 2.53, 2.53]}, "next_atom_beyond_those_A": 3.18, "Voronoi_volume_A3": 11.5}, "nearest_atom_to_that_site_now_A": 1.57, "Zn_to_that_A": 3.38, "host_atoms_well_off_their_sites": 1, "over_the_lowest_form_eV": {"r²SCAN": 0.16}}, {"form": "C", "Zn": {"height_A": 0.6, "neighbours_A": {"Cu": [2.5, 2.51, 2.51, 2.51, 2.54, 2.56, 2.56, 2.59, 2.61, 2.62, 2.65]}, "next_atom_beyond_those_A": 3.5, "Voronoi_volume_A3": 12.6, "from_the_nearest_Cu_site_A": 0.05, "Bader_charge_e": 0.23}, "emptiest_Cu_site_before_it_was_emptied": {"height_A": 0.59, "neighbours_A": {"Cu": [2.35, 2.4, 2.42, 2.42, 2.46, 2.46, 2.51, 2.51, 2.53, 2.53]}, "next_atom_beyond_those_A": 3.18, "Voronoi_volume_A3": 11.5}, "nearest_atom_to_that_site_now_A": 1.63, "Zn_to_that_A": 2.48, "host_atoms_well_off_their_sites": 1, "over_the_lowest_form_eV": {"r²SCAN": 0.17}}, {"form": "D", "Zn": {"height_A": 0.57, "neighbours_A": {"Cu": [2.34, 2.38, 2.4, 2.41, 2.45, 2.47, 2.5, 2.54, 2.59]}, "next_atom_beyond_those_A": 3.13, "Voronoi_volume_A3": 12.1, "from_the_nearest_Cu_site_A": 0.05, "Bader_charge_e": 0.19}, "emptiest_Cu_site_before_it_was_emptied": {"height_A": 0.59, "neighbours_A": {"Cu": [2.35, 2.4, 2.42, 2.42, 2.46, 2.46, 2.51, 2.51, 2.53, 2.53]}, "next_atom_beyond_those_A": 3.18, "Voronoi_volume_A3": 11.5}, "nearest_atom_to_that_site_now_A": 1.88, "Zn_to_that_A": 2.49, "over_the_lowest_form_eV": {"r²SCAN": 0.19}}, {"form": "E", "Zn": {"height_A": 0.58, "neighbours_A": {"Cu": [2.39, 2.4, 2.42, 2.44, 2.46, 2.47, 2.48, 2.49, 2.6]}, "next_atom_beyond_those_A": 3.33, "Voronoi_volume_A3": 12.8, "from_the_nearest_Cu_site_A": 0.15, "Bader_charge_e": 0.21}, "emptiest_Cu_site_before_it_was_emptied": {"height_A": 0.65, "neighbours_A": {"Cu": [2.49, 2.49, 2.51, 2.51, 2.53, 2.53, 2.56, 2.59, 2.59, 2.6, 2.61, 2.61]}, "next_atom_beyond_those_A": 3.6, "Voronoi_volume_A3": 11.8}, "nearest_atom_to_that_site_now_A": 2.36, "Zn_to_that_A": 2.36, "over_the_lowest_form_eV": {"r²SCAN": 0.71}}, {"form": "F", "Zn": {"height_A": 0.57, "neighbours_A": {"Cu": [2.36, 2.42, 2.43, 2.44, 2.46, 2.46, 2.54, 2.54, 2.56, 2.57]}, "next_atom_beyond_those_A": 3.18, "Voronoi_volume_A3": 11.8, "from_the_nearest_Cu_site_A": 0.02, "Bader_charge_e": 0.21}, "emptiest_Cu_site_before_it_was_emptied": {"height_A": 0.65, "neighbours_A": {"Cu": [2.49, 2.49, 2.51, 2.51, 2.53, 2.53, 2.56, 2.59, 2.59, 2.6, 2.61, 2.61]}, "next_atom_beyond_those_A": 3.6, "Voronoi_volume_A3": 11.8}, "nearest_atom_to_that_site_now_A": 2.4, "Zn_to_that_A": 4.36, "over_the_lowest_form_eV": {"r²SCAN": 0.78}}], "lowest_form_over_the_lowest_state_of_Zn_here_eV": {"r²SCAN": 0.51, "PBEsol": 0.54, "RPBE": 0.41}, "main_hops": [{"hop": 1, "between_forms": ["B", "B"], "atoms_that_move_A": [["Zn", 2.44], ["Cu", 1.63], ["Cu", 1.63]], "Zn_at_the_top": {"height_A": 0.88, "neighbours_A": {"Cu": [2.34, 2.38, 2.43, 2.43, 2.46]}, "next_atom_beyond_those_A": 2.89, "Voronoi_volume_A3": 15.2, "Bader_charge_e": 0.3}, "top_over_its_two_ends_eV": {"r²SCAN": [0.41, 0.41]}, "top_over_the_lowest_form_eV": {"r²SCAN": 0.57}}, {"hop": 2, "between_forms": ["A", "B"], "atoms_that_move_A": [["Cu", 2.5], ["Cu", 0.91], ["Zn", 0.86]], "Zn_at_the_top": {"height_A": 0.83, "neighbours_A": {"Cu": [2.43, 2.52, 2.52, 2.56, 2.56, 2.61, 2.63, 2.64, 2.71, 2.76, 2.88]}, "next_atom_beyond_those_A": 3.21, "Voronoi_volume_A3": 13.4, "Bader_charge_e": 0.27}, "top_over_its_two_ends_eV": {"r²SCAN": [0.69, 0.54]}, "top_over_the_lowest_form_eV": {"r²SCAN": 0.69}}, {"hop": 3, "between_forms": ["E", "C"], "atoms_that_move_A": [["Zn", 2.33], ["Cu", 0.81]], "Zn_at_the_top": {"height_A": 0.58, "neighbours_A": {"Cu": [2.32, 2.32, 2.37, 2.39, 2.57, 2.64, 2.79, 2.79, 2.79]}, "next_atom_beyond_those_A": 3.14, "Voronoi_volume_A3": 13.8, "Bader_charge_e": 0.28}, "top_over_its_two_ends_eV": {"r²SCAN": [0.19, 0.73]}, "top_over_the_lowest_form_eV": {"r²SCAN": 0.9}}, {"hop": 4, "between_forms": ["one that isn't listed", "B"], "atoms_that_move_A": [["Cu", 2.44], ["Cu", 1.55]], "Cu_at_the_top": {"height_A": 0.62, "neighbours_A": {"Cu": [2.36, 2.46, 2.47, 2.54, 2.74, 2.9], "Zn": [2.39]}, "next_atom_beyond_those_A": 2.97, "Voronoi_volume_A3": 15.0, "Bader_charge_e": 0.05}, "top_over_the_lowest_form_eV": {"r²SCAN": 0.97}}, {"hop": 5, "between_forms": ["F", "one that isn't listed"], "atoms_that_move_A": [["Cu", 2.37], ["Cu", 1.55]], "Cu_at_the_top": {"height_A": 0.59, "neighbours_A": {"Cu": [2.37, 2.37, 2.46, 2.47, 2.52, 2.7, 2.95]}, "next_atom_beyond_those_A": 3.04, "Voronoi_volume_A3": 14.9, "Bader_charge_e": 0.07}, "top_over_the_lowest_form_eV": {"r²SCAN": 1.03}}, {"hop": 6, "between_forms": ["one that isn't listed", "C"], "atoms_that_move_A": [["Cu", 2.47], ["Cu", 0.83]], "Cu_at_the_top": {"height_A": 0.59, "neighbours_A": {"Cu": [2.32, 2.32, 2.37, 2.58, 2.61, 2.63, 2.75, 2.8], "Zn": [2.37]}, "next_atom_beyond_those_A": 3.16, "Voronoi_volume_A3": 13.5, "Bader_charge_e": 0.01}, "top_over_the_lowest_form_eV": {"r²SCAN": 1.03}}, {"hop": 7, "between_forms": ["D", "F"], "atoms_that_move_A": [["Cu", 2.38]], "Cu_at_the_top": {"height_A": 0.59, "neighbours_A": {"Cu": [2.31, 2.32, 2.35, 2.37, 2.56, 2.62, 2.65, 2.76, 2.77]}, "next_atom_beyond_those_A": 3.11, "Voronoi_volume_A3": 13.4, "Bader_charge_e": 0.03}, "top_over_its_two_ends_eV": {"r²SCAN": [0.84, 0.25]}, "top_over_the_lowest_form_eV": {"r²SCAN": 1.04}}], "lowest_route_along_[1-10]": {"hops_in_a_repeat": 3, "repeat_A": {"[1-10]": 2.53, "[11-3]": 0.0}, "highest_hop": 2, "migration_barrier_eV": {"r²SCAN": 0.69, "PBEsol": 0.72, "RPBE": 0.61}}, "lowest_route_along_[11-3]": {"hops_in_a_repeat": 20, "repeat_A": {"[1-10]": 0.0, "[11-3]": 11.86}, "highest_hop": 7, "migration_barrier_eV": {"r²SCAN": 1.04, "PBEsol": 1.08, "RPBE": 0.9}}}, {"defect": "Zn as an interstitial, or on a site beside an interstitial Cu atom", "searched": {"PET-MAD": {"starts": 179, "forms": 31, "paths": 184}, "r²SCAN": {"forms": 12, "paths": 9, "further_tops_looked_at": 1}}, "forms": [{"form": "A", "Zn": {"height_A": 1.51, "neighbours_A": {"Cu": [2.51, 2.52, 2.53, 2.53, 2.59, 2.59, 2.6, 2.61, 2.72, 2.78, 2.83, 2.99, 3.2]}, "next_atom_beyond_those_A": 3.54, "Voronoi_volume_A3": 13.3, "from_the_nearest_Cu_site_A": 0.02, "Bader_charge_e": 0.27}, "Cu_atom_farthest_off_a_site": {"height_A": 0.48, "neighbours_A": {"Cu": [2.27, 2.29, 2.29, 2.31, 2.31, 2.32, 2.38, 2.38]}, "next_atom_beyond_those_A": 3.23, "Voronoi_volume_A3": 10.8, "from_the_nearest_Cu_site_A": 1.98}, "Zn_to_that_A": 4.08, "host_atoms_well_off_their_sites": 1, "over_the_lowest_form_eV": {"r²SCAN": 0.0}}, {"form": "B", "Zn": {"height_A": 0.53, "neighbours_A": {"Cu": [2.52, 2.53, 2.56, 2.57, 2.59, 2.6, 2.61, 2.62, 2.73, 2.74, 2.74, 2.77, 3.13]}, "next_atom_beyond_those_A": 3.57, "Voronoi_volume_A3": 13.0, "from_the_nearest_Cu_site_A": 0.18, "Bader_charge_e": 0.29}, "Cu_atom_farthest_off_a_site": {"height_A": 0.48, "neighbours_A": {"Cu": [2.28, 2.28, 2.3, 2.31, 2.31, 2.33, 2.37, 2.4]}, "next_atom_beyond_those_A": 3.13, "Voronoi_volume_A3": 10.8, "from_the_nearest_Cu_site_A": 1.94}, "Zn_to_that_A": 3.13, "host_atoms_well_off_their_sites": 1, "over_the_lowest_form_eV": {"r²SCAN": 0.04}}, {"form": "C", "Zn": {"height_A": 0.57, "neighbours_A": {"Cu": [2.5, 2.5, 2.53, 2.54, 2.57, 2.58, 2.61, 2.61, 2.61, 2.68, 2.68, 2.68]}, "next_atom_beyond_those_A": 3.62, "Voronoi_volume_A3": 12.4, "from_the_nearest_Cu_site_A": 0.11, "Bader_charge_e": 0.24}, "Cu_atom_farthest_off_a_site": {"height_A": 0.49, "neighbours_A": {"Cu": [2.27, 2.29, 2.3, 2.3, 2.31, 2.32, 2.38, 2.39]}, "next_atom_beyond_those_A": 3.19, "Voronoi_volume_A3": 10.8, "from_the_nearest_Cu_site_A": 1.97}, "Zn_to_that_A": 5.44, "host_atoms_well_off_their_sites": 1, "over_the_lowest_form_eV": {"r²SCAN": 0.07}}, {"form": "D", "Zn": {"height_A": 1.26, "neighbours_A": {"Cu": [2.33, 2.4, 2.46, 2.46, 2.47, 2.51, 2.55, 2.56, 2.65, 2.69, 2.78]}, "next_atom_beyond_those_A": 3.38, "Voronoi_volume_A3": 12.1, "from_the_nearest_Cu_site_A": 0.25, "Bader_charge_e": 0.24}, "Cu_atom_farthest_off_a_site": {"height_A": 0.49, "neighbours_A": {"Cu": [2.27, 2.28, 2.29, 2.31, 2.34, 2.36, 2.43], "Zn": [2.33]}, "next_atom_beyond_those_A": 3.12, "Voronoi_volume_A3": 10.8, "from_the_nearest_Cu_site_A": 1.91}, "Zn_to_that_A": 2.33, "host_atoms_well_off_their_sites": 1, "over_the_lowest_form_eV": {"r²SCAN": 0.12}}, {"form": "E", "Zn": {"height_A": 1.45, "neighbours_A": {"Cu": [2.47, 2.49, 2.49, 2.52, 2.52, 2.52, 2.53, 2.55, 2.59, 2.62, 2.62, 2.64]}, "next_atom_beyond_those_A": 3.52, "Voronoi_volume_A3": 11.7, "from_the_nearest_Cu_site_A": 0.04, "Bader_charge_e": 0.22}, "Cu_atom_farthest_off_a_site": {"height_A": 0.48, "neighbours_A": {"Cu": [2.28, 2.29, 2.3, 2.3, 2.31, 2.32, 2.37, 2.39]}, "next_atom_beyond_those_A": 3.22, "Voronoi_volume_A3": 10.8, "from_the_nearest_Cu_site_A": 1.97}, "Zn_to_that_A": 4.37, "host_atoms_well_off_their_sites": 1, "over_the_lowest_form_eV": {"r²SCAN": 0.13}}, {"form": "F", "Zn": {"height_A": 0.49, "neighbours_A": {"Cu": [2.29, 2.31, 2.31, 2.31, 2.33, 2.33, 2.41, 2.41]}, "next_atom_beyond_those_A": 3.23, "Voronoi_volume_A3": 11.0, "from_the_nearest_Cu_site_A": 1.97, "Bader_charge_e": 0.14}, "over_the_lowest_form_eV": {"r²SCAN": 0.16}}], "lowest_form_over_the_lowest_state_of_Zn_here_eV": {"r²SCAN": 0.75, "PBEsol": 0.8, "RPBE": 0.67}, "main_hops": [{"hop": 1, "between_forms": ["F", "F"], "atoms_that_move_A": [["Zn", 2.53]], "Zn_at_the_top": {"height_A": 0.5, "neighbours_A": {"Cu": [2.18, 2.21, 2.32, 2.43, 2.43, 2.49, 2.49]}, "next_atom_beyond_those_A": 2.87, "Voronoi_volume_A3": 11.6, "Bader_charge_e": 0.2}, "top_over_its_two_ends_eV": {"r²SCAN": [0.42, 0.42]}, "top_over_the_lowest_form_eV": {"r²SCAN": 0.57}}, {"hop": 2, "between_forms": ["one that isn't listed", "one that isn't listed"], "atoms_that_move_A": [["Cu", 2.42], ["Cu", 2.35], ["Cu", 2.01], ["Cu", 1.95]], "Cu_at_the_top": {"height_A": 1.48, "neighbours_A": {"Cu": [2.3, 2.32, 2.34, 2.34, 2.38, 2.4, 2.48, 2.55], "Zn": [2.52]}, "next_atom_beyond_those_A": 2.93, "Voronoi_volume_A3": 11.0, "Bader_charge_e": -0.1}, "top_over_the_lowest_form_eV": {"r²SCAN": 1.13}}, {"hop": 3, "between_forms": ["one that isn't listed", "one that isn't listed"], "atoms_that_move_A": [["Cu", 2.42], ["Zn", 2.35], ["Cu", 2.04], ["Cu", 2.01]], "Zn_at_the_top": {"height_A": 1.58, "neighbours_A": {"Cu": [2.29, 2.34, 2.36, 2.37, 2.44, 2.52, 2.68, 2.71, 2.85]}, "next_atom_beyond_those_A": 3.01, "Voronoi_volume_A3": 12.3, "Bader_charge_e": 0.23}, "top_over_the_lowest_form_eV": {"r²SCAN": 1.14}}, {"hop": 4, "between_forms": ["E", "D"], "atoms_that_move_A": [["Zn", 2.45], ["Cu", 2.39], ["Cu", 2.1], ["Cu", 1.97]], "Zn_at_the_top": {"height_A": 1.47, "neighbours_A": {"Cu": [2.32, 2.36, 2.37, 2.39, 2.4, 2.41, 2.5, 2.51, 2.58]}, "next_atom_beyond_those_A": 3.01, "Voronoi_volume_A3": 11.4, "Bader_charge_e": 0.18}, "top_over_its_two_ends_eV": {"r²SCAN": [1.05, 1.06]}, "top_over_the_lowest_form_eV": {"r²SCAN": 1.18}}], "lowest_route_along_[1-10]": {"hops_in_a_repeat": 1, "repeat_A": {"[1-10]": 2.53, "[11-3]": 0.0}, "highest_hop": 1, "migration_barrier_eV": {"r²SCAN": 0.57, "PBEsol": 0.56, "RPBE": 0.5}}, "lowest_route_along_[11-3]": {"hops_in_a_repeat": 16, "repeat_A": {"[1-10]": 0.0, "[11-3]": 11.86}, "highest_hop": 4, "migration_barrier_eV": {"r²SCAN": 1.18, "PBEsol": 1.17, "RPBE": 1.01}}}], "result": {"in the perfect crystal": {"carried_in_r²SCAN_by": "Zn in place of Cu, with one Cu vacancy", "activation_energy_eV": {"r²SCAN": 1.91, "PBEsol": 2.01, "RPBE": 1.64}}, "along [1-10]": {"carried_in_r²SCAN_by": "Zn in place of Cu, with one Cu vacancy", "activation_energy_eV": {"r²SCAN": 1.2, "PBEsol": 1.26, "RPBE": 1.02}}, "along [11-3]": {"carried_in_r²SCAN_by": "Zn in place of Cu, with one Cu vacancy", "activation_energy_eV": {"r²SCAN": 1.54, "PBEsol": 1.61, "RPBE": 1.31}}, "segregation_energy_eV_negative_if_bound": {"r²SCAN": -0.13, "PBEsol": -0.14, "RPBE": -0.12}, "easiest_top_over_the_lowest_state_in_the_perfect_crystal_eV": {"r²SCAN": 1.07, "PBEsol": 1.12, "RPBE": 0.9}, "easiest_direction_less_the_perfect_crystal_eV": {"r²SCAN": -0.71, "PBEsol": -0.75, "RPBE": -0.62}, "agreement": "The methods agree on the sign. In r²SCAN, PBEsol and RPBE the activation energy is lower along the boundary. They span 0.13 eV, or 17% of the largest.", "with_the_segregation_energy_counted": {"about": "That difference plus the segregation energy is the change in the activation energy of the flux of Zn, while it's dilute and in equilibrium with the perfect crystal. A strongly bound one soon fills its sites, and then gains less.", "easiest_direction_less_the_perfect_crystal_eV": {"r²SCAN": -0.84, "PBEsol": -0.89, "RPBE": -0.74}, "agreement": "The methods agree on the sign. In r²SCAN, PBEsol and RPBE that flux has a lower activation energy along the boundary. They span 0.15 eV, or 17% of the largest."}, "log10_rates": {"about": "The common logarithm of (kT/h) exp(−E/kT), per second, with that activation energy as E. The prefactor is assumed, and entropies and correlation are left out, so it may be off by a few powers of ten.", "at_100_C": {"easiest direction": {"r²SCAN": -3.3, "PBEsol": -4.1, "RPBE": -0.9, "spread": 3.2}, "perfect crystal": {"r²SCAN": -12.9, "PBEsol": -14.3, "RPBE": -9.3, "spread": 5.0}}, "at_400_C": {"easiest direction": {"r²SCAN": 4.2, "PBEsol": 3.7, "RPBE": 5.5, "spread": 1.8}, "perfect crystal": {"r²SCAN": -1.2, "PBEsol": -1.9, "RPBE": 0.9, "spread": 2.8}}}}, "structures": {"of": "Zn in place of Cu, with one Cu vacancy, at the boundary, relaxed in r²SCAN", "cell_A": [[10.1135, 0.0, 0.0], [5.0567, 11.8591, 0.0], [0.0, 0.0, 24.1077]], "boundary_at_z_A": 12.05, "symbols": "Cu Cu Cu Cu Cu Cu Cu Cu Cu Cu Cu Cu Cu Cu Cu Cu Cu Cu Cu Cu Cu Cu Cu Cu Cu Cu Cu Cu Cu Cu Cu Cu Cu Cu Cu Cu Cu Cu Cu Cu Cu Cu Cu Cu Cu Cu Cu Cu Cu Cu Cu Cu Cu Cu Cu Cu Cu Cu Cu Cu Cu Cu Cu Cu Cu Cu Cu Cu Cu Cu Cu Cu Cu Cu Cu Cu Cu Cu Cu Cu Cu Cu Cu Cu Cu Cu Cu Cu Cu Cu Cu Cu Cu Cu Cu Cu Cu Cu Cu Cu Cu Cu Cu Cu Cu Cu Cu Cu Cu Cu Cu Cu Cu Cu Cu Cu Cu Cu Cu Cu Cu Cu Cu Cu Cu Cu Cu Cu Cu Cu Cu Cu Cu Cu Cu Cu Cu Cu Cu Cu Cu Cu Cu Cu Cu Cu Cu Cu Cu Cu Cu Cu Cu Cu Cu Cu Cu Cu Cu Cu Cu Cu Cu Cu Cu Cu Cu Cu Cu Cu Cu Cu Cu Cu Cu Cu Cu Cu Cu Cu Cu Cu Cu Cu Cu Cu Cu Cu Cu Cu Cu Cu Cu Cu Cu Cu Cu Cu Cu Cu Cu Cu Cu Cu Cu Cu Cu Cu Cu Cu Cu Cu Cu Cu Cu Cu Cu Cu Cu Cu Cu Cu Cu Cu Cu Cu Cu Cu Cu Cu Cu Cu Cu Cu Cu Cu Cu Cu Cu Cu Cu Cu Cu Cu Cu Cu Zn", "lowest_form_A": [[1.26, 0.14, 0.59], [0.0, 2.31, 0.65], [1.26, 4.42, 1.07], [0.0, 6.72, 1.41], [1.26, 8.96, 1.5], [1.26, 3.03, 22.61], [0.0, 0.79, 22.69], [1.26, 10.34, 23.04], [0.0, 8.24, 23.46], [1.26, 6.07, 23.52], [3.79, 0.14, 0.59], [2.53, 2.31, 0.65], [3.79, 4.42, 1.07], [2.53, 6.72, 1.41], [3.79, 8.96, 1.5], [3.79, 3.03, 22.61], [2.53, 0.79, 22.69], [3.79, 10.34, 23.04], [2.53, 8.24, 23.46], [3.79, 6.07, 23.52], [6.32, 0.14, 0.59], [5.06, 2.31, 0.65], [6.32, 4.42, 1.07], [5.06, 6.72, 1.41], [6.32, 8.96, 1.5], [6.32, 3.03, 22.61], [5.06, 0.79, 22.69], [6.32, 10.34, 23.04], [5.06, 8.24, 23.46], [6.32, 6.07, 23.52], [8.85, 0.14, 0.59], [7.58, 2.31, 0.65], [8.85, 4.42, 1.07], [7.58, 6.72, 1.41], [8.85, 8.96, 1.5], [8.85, 3.03, 22.61], [7.58, 0.79, 22.69], [8.85, 10.34, 23.04], [7.58, 8.24, 23.46], [8.85, 6.07, 23.52], [-0.0, 10.95, 2.37], [1.26, 1.32, 2.7], [0.0, 3.47, 3.0], [1.26, 5.66, 3.32], [0.0, 7.89, 3.59], [1.26, 9.94, 4.2], [0.0, 0.25, 4.61], [1.26, 2.44, 4.94], [0.0, 4.62, 5.24], [1.26, 6.8, 5.56], [0.0, 8.91, 6.05], [1.26, 11.04, 6.51], [0.0, 1.38, 6.85], [1.26, 3.56, 7.18], [0.01, 5.73, 7.5], [1.26, 7.88, 7.93], [-0.01, 9.96, 8.43], [1.26, 0.31, 8.76], [0.01, 2.52, 9.1], [1.26, 4.68, 9.49], [0.03, 6.84, 9.8], [1.26, 8.93, 10.43], [-0.01, 11.11, 10.62], [1.27, 1.52, 11.01], [0.02, 3.63, 11.43], [1.26, 11.67, 12.63], [0.02, 9.48, 12.66], [0.02, 5.13, 13.43], [1.27, 2.88, 13.55], [-0.0, 0.88, 14.4], [1.26, 10.52, 14.73], [0.02, 8.37, 14.98], [1.26, 6.2, 15.3], [0.0, 3.97, 15.62], [1.26, 1.91, 16.22], [0.0, 11.62, 16.65], [1.26, 9.43, 16.94], [0.0, 7.26, 17.24], [1.26, 5.07, 17.55], [0.0, 2.95, 18.07], [1.26, 0.84, 18.57], [0.0, 10.51, 18.88], [1.26, 8.33, 19.17], [0.0, 6.15, 19.48], [1.26, 4.0, 19.91], [0.0, 1.95, 20.52], [1.26, 11.57, 20.8], [0.0, 9.38, 21.12], [1.26, 7.23, 21.4], [0.0, 5.01, 21.74], [2.53, 10.95, 2.37], [3.79, 1.32, 2.69], [2.53, 3.47, 3.0], [3.79, 5.66, 3.31], [2.53, 7.89, 3.59], [3.79, 9.94, 4.2], [2.52, 0.25, 4.61], [3.79, 2.43, 4.92], [2.53, 4.62, 5.24], [3.79, 6.8, 5.55], [2.53, 8.91, 6.05], [3.8, 11.04, 6.52], [2.52, 1.38, 6.85], [3.8, 3.54, 7.15], [2.52, 5.73, 7.5], [3.78, 7.87, 7.92], [2.54, 9.96, 8.43], [3.78, 0.32, 8.75], [2.52, 2.52, 9.1], [3.79, 4.64, 9.37], [2.49, 6.84, 9.81], [3.79, 8.87, 10.51], [2.53, 11.11, 10.62], [3.79, 1.52, 11.0], [2.52, 3.63, 11.43], [3.78, 5.75, 11.48], [3.78, 11.67, 12.63], [2.51, 9.48, 12.66], [3.77, 7.41, 13.12], [2.5, 5.13, 13.43], [3.79, 2.89, 13.56], [2.53, 0.88, 14.4], [3.78, 10.51, 14.73], [2.5, 8.37, 14.98], [3.78, 6.19, 15.34], [2.53, 3.97, 15.62], [3.79, 1.91, 16.22], [2.53, 11.62, 16.65], [3.79, 9.43, 16.95], [2.52, 7.26, 17.24], [3.79, 5.06, 17.57], [2.53, 2.95, 18.07], [3.79, 0.84, 18.57], [2.53, 10.51, 18.88], [3.79, 8.33, 19.18], [2.53, 6.15, 19.48], [3.79, 4.0, 19.92], [2.53, 1.95, 20.52], [3.79, 11.58, 20.8], [2.53, 9.38, 21.12], [3.79, 7.23, 21.41], [2.53, 5.01, 21.74], [5.06, 10.95, 2.37], [6.32, 1.32, 2.69], [5.06, 3.46, 2.99], [6.32, 5.66, 3.3], [5.06, 7.89, 3.59], [6.32, 9.94, 4.21], [5.05, 0.25, 4.6], [6.32, 2.43, 4.92], [5.06, 4.61, 5.22], [6.32, 6.8, 5.53], [5.05, 8.9, 6.06], [6.32, 11.04, 6.53], [5.06, 1.36, 6.84], [6.32, 3.54, 7.14], [5.06, 5.72, 7.46], [6.32, 7.86, 7.9], [5.06, 9.94, 8.46], [6.32, 0.31, 8.74], [5.06, 2.49, 9.08], [6.32, 4.63, 9.36], [5.05, 6.84, 9.72], [6.32, 8.85, 10.53], [5.06, 11.09, 10.63], [6.32, 1.52, 11.0], [5.05, 3.61, 11.41], [6.32, 5.76, 11.48], [6.32, 11.68, 12.64], [5.05, 9.51, 12.68], [6.32, 7.42, 13.13], [5.05, 5.13, 13.48], [6.32, 2.89, 13.56], [5.06, 0.89, 14.4], [6.32, 10.52, 14.74], [5.05, 8.38, 15.03], [6.32, 6.19, 15.35], [5.06, 3.96, 15.64], [6.32, 1.9, 16.23], [5.06, 11.61, 16.65], [6.32, 9.43, 16.96], [5.06, 7.25, 17.26], [6.32, 5.06, 17.58], [5.06, 2.95, 18.07], [6.32, 0.84, 18.58], [5.06, 10.51, 18.88], [6.32, 8.33, 19.18], [5.06, 6.15, 19.49], [6.32, 4.0, 19.92], [5.06, 1.94, 20.52], [6.32, 11.58, 20.8], [5.06, 9.38, 21.12], [6.32, 7.23, 21.41], [5.06, 5.01, 21.74], [7.58, 10.95, 2.37], [8.85, 1.32, 2.69], [7.58, 3.46, 2.99], [8.85, 5.66, 3.31], [7.59, 7.89, 3.59], [8.85, 9.94, 4.2], [7.59, 0.25, 4.6], [8.85, 2.43, 4.92], [7.58, 4.61, 5.22], [8.85, 6.8, 5.55], [7.59, 8.9, 6.06], [8.84, 11.04, 6.52], [7.59, 1.36, 6.84], [8.85, 3.54, 7.15], [7.59, 5.72, 7.46], [8.86, 7.87, 7.92], [7.58, 9.94, 8.46], [8.86, 0.32, 8.75], [7.59, 2.49, 9.08], [8.85, 4.64, 9.37], [7.59, 6.84, 9.72], [8.85, 8.87, 10.51], [7.58, 11.09, 10.63], [8.86, 1.52, 11.0], [7.59, 3.61, 11.41], [8.86, 5.76, 11.48], [8.86, 11.67, 12.63], [7.59, 9.51, 12.68], [8.87, 7.41, 13.12], [7.59, 5.13, 13.48], [8.85, 2.89, 13.56], [7.58, 0.89, 14.4], [8.86, 10.51, 14.73], [7.59, 8.38, 15.03], [8.86, 6.19, 15.34], [7.58, 3.96, 15.64], [8.85, 1.91, 16.22], [7.59, 11.61, 16.65], [8.86, 9.43, 16.95], [7.59, 7.25, 17.26], [8.85, 5.06, 17.57], [7.58, 2.95, 18.07], [8.85, 0.84, 18.57], [7.59, 10.51, 18.88], [8.85, 8.33, 19.18], [7.59, 6.15, 19.49], [8.85, 4.0, 19.92], [7.58, 1.94, 20.52], [8.85, 11.58, 20.8], [7.59, 9.38, 21.12], [8.85, 7.23, 21.41], [7.59, 5.01, 21.74], [1.26, 7.1, 12.26]], "top_of_the_easiest_route_A": [[1.26, 0.14, 0.59], [0.0, 2.31, 0.65], [1.26, 4.42, 1.07], [0.0, 6.72, 1.41], [1.26, 8.96, 1.5], [1.26, 3.03, 22.61], [0.0, 0.79, 22.69], [1.26, 10.34, 23.04], [0.0, 8.24, 23.46], [1.26, 6.07, 23.52], [3.79, 0.14, 0.59], [2.53, 2.31, 0.65], [3.79, 4.42, 1.07], [2.53, 6.72, 1.41], [3.79, 8.96, 1.5], [3.79, 3.03, 22.61], [2.53, 0.79, 22.69], [3.79, 10.34, 23.04], [2.53, 8.24, 23.46], [3.79, 6.07, 23.52], [6.32, 0.14, 0.59], [5.06, 2.31, 0.65], [6.32, 4.42, 1.07], [5.06, 6.72, 1.41], [6.32, 8.96, 1.5], [6.32, 3.03, 22.61], [5.06, 0.79, 22.69], [6.32, 10.34, 23.04], [5.06, 8.24, 23.46], [6.32, 6.07, 23.52], [8.85, 0.14, 0.59], [7.58, 2.31, 0.65], [8.85, 4.42, 1.07], [7.58, 6.72, 1.41], [8.85, 8.96, 1.5], [8.85, 3.03, 22.61], [7.58, 0.79, 22.69], [8.85, 10.34, 23.04], [7.58, 8.24, 23.46], [8.85, 6.07, 23.52], [-0.0, 10.95, 2.36], [1.26, 1.32, 2.7], [-0.0, 3.46, 3.0], [1.26, 5.66, 3.31], [-0.0, 7.89, 3.58], [1.27, 9.95, 4.18], [-0.0, 0.26, 4.62], [1.26, 2.44, 4.93], [-0.0, 4.61, 5.24], [1.26, 6.8, 5.53], [-0.0, 8.92, 6.01], [1.26, 11.04, 6.52], [-0.0, 1.39, 6.86], [1.26, 3.56, 7.18], [-0.0, 5.73, 7.46], [1.3, 7.9, 7.82], [-0.0, 9.94, 8.45], [1.26, 0.32, 8.75], [-0.0, 2.53, 9.11], [1.24, 4.7, 9.49], [-0.01, 7.02, 9.54], [1.26, 8.92, 10.5], [-0.0, 11.12, 10.62], [1.27, 1.48, 10.99], [-0.01, 3.49, 11.48], [1.26, 11.68, 12.64], [0.0, 9.49, 12.66], [-0.01, 5.0, 13.57], [1.27, 2.83, 13.58], [0.0, 0.85, 14.43], [1.26, 10.51, 14.73], [0.0, 8.33, 14.94], [1.27, 6.17, 15.34], [0.0, 3.92, 15.7], [1.27, 1.88, 16.25], [0.0, 11.6, 16.65], [1.26, 9.41, 16.94], [0.0, 7.24, 17.23], [1.27, 5.05, 17.58], [0.0, 2.93, 18.09], [1.27, 0.82, 18.58], [0.0, 10.49, 18.88], [1.26, 8.32, 19.17], [0.0, 6.14, 19.48], [1.26, 3.99, 19.93], [0.0, 1.94, 20.52], [1.26, 11.57, 20.8], [0.0, 9.37, 21.11], [1.26, 7.23, 21.4], [0.0, 5.01, 21.74], [2.53, 10.95, 2.37], [3.79, 1.32, 2.69], [2.53, 3.47, 2.99], [3.79, 5.66, 3.31], [2.53, 7.89, 3.58], [3.8, 9.95, 4.19], [2.52, 0.25, 4.61], [3.79, 2.43, 4.92], [2.52, 4.61, 5.24], [3.79, 6.8, 5.55], [2.55, 8.92, 6.02], [3.8, 11.05, 6.53], [2.53, 1.38, 6.85], [3.79, 3.54, 7.14], [2.52, 5.73, 7.49], [3.79, 7.86, 7.93], [2.54, 9.96, 8.45], [3.78, 0.32, 8.75], [2.52, 2.52, 9.09], [3.78, 4.64, 9.37], [2.45, 6.85, 9.8], [3.79, 8.85, 10.53], [2.53, 11.1, 10.63], [3.79, 1.53, 11.0], [2.49, 3.63, 11.42], [3.76, 5.76, 11.48], [3.8, 11.69, 12.65], [2.54, 9.52, 12.68], [3.83, 7.42, 13.12], [2.49, 5.1, 13.43], [3.79, 2.87, 13.54], [2.54, 0.86, 14.42], [3.79, 10.5, 14.74], [2.51, 8.35, 14.99], [3.79, 6.17, 15.33], [2.53, 3.94, 15.62], [3.8, 1.9, 16.24], [2.53, 11.59, 16.66], [3.79, 9.41, 16.96], [2.53, 7.24, 17.25], [3.79, 5.05, 17.57], [2.53, 2.94, 18.08], [3.79, 0.83, 18.58], [2.53, 10.49, 18.89], [3.79, 8.31, 19.18], [2.53, 6.14, 19.49], [3.79, 3.99, 19.92], [2.53, 1.94, 20.52], [3.79, 11.56, 20.81], [2.53, 9.37, 21.12], [3.79, 7.23, 21.41], [2.53, 5.01, 21.74], [5.06, 10.96, 2.36], [6.32, 1.32, 2.7], [5.06, 3.46, 2.99], [6.32, 5.66, 3.31], [5.05, 7.89, 3.59], [6.31, 9.95, 4.19], [5.05, 0.25, 4.61], [6.32, 2.43, 4.92], [5.05, 4.61, 5.22], [6.32, 6.8, 5.55], [5.05, 8.91, 6.06], [6.31, 11.05, 6.53], [5.06, 1.36, 6.84], [6.32, 3.54, 7.15], [5.06, 5.72, 7.46], [6.32, 7.86, 7.93], [5.05, 9.94, 8.46], [6.32, 0.32, 8.75], [5.05, 2.5, 9.08], [6.33, 4.64, 9.37], [5.05, 6.83, 9.74], [6.32, 8.84, 10.54], [5.06, 11.08, 10.64], [6.32, 1.53, 11.0], [5.05, 3.62, 11.4], [6.34, 5.76, 11.48], [6.33, 11.68, 12.65], [5.07, 9.52, 12.69], [6.33, 7.42, 13.11], [5.06, 5.12, 13.46], [6.32, 2.88, 13.54], [5.06, 0.89, 14.41], [6.34, 10.5, 14.74], [5.07, 8.37, 15.04], [6.33, 6.17, 15.33], [5.06, 3.94, 15.63], [6.32, 1.9, 16.24], [5.06, 11.58, 16.67], [6.33, 9.41, 16.96], [5.06, 7.23, 17.25], [6.32, 5.05, 17.56], [5.06, 2.94, 18.08], [6.32, 0.83, 18.58], [5.06, 10.49, 18.89], [6.32, 8.31, 19.18], [5.06, 6.14, 19.49], [6.32, 3.99, 19.92], [5.06, 1.94, 20.52], [6.32, 11.56, 20.81], [5.06, 9.37, 21.12], [6.32, 7.23, 21.41], [5.06, 5.01, 21.74], [7.58, 10.95, 2.37], [8.85, 1.32, 2.7], [7.58, 3.47, 3.0], [8.85, 5.66, 3.31], [7.58, 7.89, 3.58], [8.84, 9.95, 4.18], [7.58, 0.25, 4.61], [8.85, 2.44, 4.94], [7.58, 4.61, 5.24], [8.84, 6.8, 5.53], [7.56, 8.92, 6.02], [8.84, 11.03, 6.52], [7.59, 1.38, 6.85], [8.85, 3.57, 7.19], [7.6, 5.73, 7.5], [8.8, 7.91, 7.82], [7.57, 9.95, 8.46], [8.85, 0.32, 8.75], [7.59, 2.52, 9.09], [8.87, 4.71, 9.51], [7.64, 6.86, 9.8], [8.84, 8.91, 10.51], [7.58, 11.1, 10.63], [8.83, 1.48, 10.98], [7.61, 3.63, 11.42], [10.18, 5.84, 11.43], [8.86, 11.68, 12.64], [7.6, 9.5, 12.68], [8.83, 7.29, 12.91], [7.62, 5.11, 13.42], [8.84, 2.83, 13.58], [7.58, 0.86, 14.42], [8.86, 10.51, 14.73], [7.62, 8.35, 14.98], [8.85, 6.18, 15.32], [7.59, 3.95, 15.62], [8.85, 1.88, 16.24], [7.6, 11.59, 16.66], [8.86, 9.41, 16.94], [7.59, 7.24, 17.24], [8.85, 5.06, 17.57], [7.59, 2.94, 18.08], [8.85, 0.82, 18.58], [7.59, 10.49, 18.89], [8.85, 8.32, 19.17], [7.58, 6.14, 19.48], [8.85, 3.99, 19.92], [7.59, 1.94, 20.52], [8.85, 11.57, 20.81], [7.59, 9.37, 21.12], [8.85, 7.23, 21.4], [7.58, 5.01, 21.74], [1.32, 7.31, 12.89]]}, "notes_on_the_results": {"doubts": ["For Zn as an interstitial, or on a site beside an interstitial Cu atom, at the boundary: its highest hop along [11-3] moves 4 atoms at once, by 8.9 Å in all, in a cell only 10.1 Å wide, so its barrier may depend on that width."]}, "run_times": ["search for forms and paths on the learned potential PET-MAD, 21 runs (107 to 249 atoms): 1 to 2,328 s each on 8 vCPUs (AMD EPYC, AMD EPYC 9755, Intel Xeon).", "search for forms and paths on the learned potential PET-MAD, 3 runs (247 to 249 atoms): 83 to 5,242 s each on 16 vCPUs (AMD EPYC 9755).", "force constants on the learned potential PET-MAD, from which DFT's optimiser starts, 25 runs (247 to 249 atoms): 85 to 535 s each on 8 vCPUs (AMD EPYC 9755).", "r²SCAN relaxations of forms, paths and saddles in the DFT code, 30 runs (247 to 249 atoms): 14 to 96 s each on one H100.", "r²SCAN single point, with a search for lower electronic states, in the DFT code, 26 runs (247 to 249 atoms): 72 to 81 s each on one H100.", "PBEsol stresses of the perfect crystal, for its lattice, in the DFT code (1 atoms): 4 s on 16 vCPUs (AMD EPYC).", "PBEsol single point, with a search for lower electronic states, in the DFT code, 11 runs (247 to 249 atoms): 37 to 51 s each on one H100.", "RPBE stresses of the perfect crystal, for its lattice, in the DFT code (1 atoms): 5 s on 16 vCPUs (AMD EPYC).", "RPBE single point, with a search for lower electronic states, in the DFT code, 11 runs (247 to 249 atoms): 39 to 48 s each on one H100.", "r²SCAN single point, with a search for lower electronic states, in the DFT code, 7 runs (107 to 248 atoms): 29 to 76 s each on one H200.", "PBEsol single point, with a search for lower electronic states, in the DFT code (248 atoms): 39 s on one H200.", "RPBE single point, with a search for lower electronic states, in the DFT code (248 atoms): 40 s on one H200.", "r²SCAN relaxations of forms, paths and saddles in the DFT code, 11 runs (107 to 108 atoms): 127 to 453 s each on 8 vCPUs (AMD EPYC, Intel Xeon).", "PBEsol single point, with a search for lower electronic states, in the DFT code, 5 runs (107 to 108 atoms): 311 to 593 s each on 8 vCPUs (AMD EPYC, Intel Xeon).", "RPBE single point, with a search for lower electronic states, in the DFT code, 5 runs (107 to 108 atoms): 339 to 633 s each on 8 vCPUs (AMD EPYC, Intel Xeon).", "r²SCAN single point, with a search for lower electronic states, in the DFT code (108 atoms): 371 s on 16 vCPUs (AMD EPYC)."]}